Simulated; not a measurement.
{"formula": "MgV4GaC2", "space_group": "P-6m2", "property": "Bader charges", "method": {"name": "r²SCAN, with Bader's analysis of the density", "program": "our DFT code", "known_error": "In our tests on over 100 crystals, our DFT code's and VASP's mean charges of an element differed by 0.01 e in the median, and by about 0.3 e at most, in perchlorates, where our DFT code's match a calculation with all the electrons."}, "notes": ["Sites are numbered by element in the order of the structure's list, and are given only where an element's atoms differ by 0.05 e or more.", "A Bader charge is not an oxidation state: in a salt it's usually smaller, and in an alloy it also counts how the atoms share the space.", "Our own script averages the atoms' charges, and gives any maximum of the density on a bond between two like atoms of a non-metal or metalloid to those atoms.", "Electrons between the atoms, as in an electride, count as an atom's unless the density has a maximum there."], "caution": "Some of these results are doubtful; see the notes after them.", "structure": {"cell": {"a": 2.935, "c": 13.389}, "sites": [["Mg", "1a", 0, 0, 0], ["V", "2g", 0, 0, 0.3436], ["V", "2h", "1/3", "2/3", 0.182], ["Ga", "1d", "1/3", "2/3", 0.5], ["C", "2i", "2/3", "1/3", 0.2607]], "relaxed_in": "r²SCAN", "starting_structure": "a calculated one from the Open Quantum Materials Database"}, "values": {"mean_charges_e": {"Mg": null, "V": 0.77, "Ga": -0.66, "C": -1.86}, "charges_of_unlike_sites_e": {"V1": 1.22, "V2": 0.32}, "mean_basin_volumes_Å3": {"Mg": 7.0, "V": 13.0, "Ga": 18.0, "C": 10.9}, "electrons_outside_the_atoms_per_formula_unit": null}, "ground_state": {"method": "r²SCAN", "program": "our DFT code", "energy_above_hull_meV_per_atom": 62, "magnetic_order": "none"}, "notes_on_the_results": {"notes": ["The density has maxima away from the nuclei, whose 0.10 electrons per formula unit belong to no atom.", "Some are so faint that a small change of the density could remove them. Mg has +1.39 e with them and about +1.28 without, so its charge is not settled."]}, "run_times": {"this_property": ["Our DFT code, r²SCAN single point with Bader charges (8 atoms, 1,156 k-points): 21 s on 4 vCPUs (AMD EPYC)."]}}